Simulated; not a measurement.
{"title": "Dissociative adsorption, on bare anatase TiO₂(101): SiMe₃(NMe₂) dissociates at its bond to NMe₂", "sort": "dissociative adsorption", "process": "Steps of this sort occur in an inhibitor's adsorption for area-selective deposition. These molecules and this surface are one of many combinations that were calculated for comparison, and need not be a working process.", "equation": "SiMe₃(NMe₂) → SiMe₃* + NMe₂*", "notation": "A star marks what is bound to the surface. Me is methyl and NMe₂ is dimethylamido.", "surface": "bare anatase TiO₂(101)", "molecules": ["SiMe₃(NMe₂), (dimethylamino)trimethylsilane (DMATMS)"], "series": [{"series": "on several surfaces: SiMe₃(NMe₂) dissociates at its bond to NMe₂", "what_changes": "the surface", "here": "bare anatase TiO₂(101)"}, {"series": "on bare anatase TiO₂(101): a precursor of Si dissociates at its bond to NMe₂", "what_changes": "the rest of the precursor", "here": "SiMe₃(NMe₂)"}], "method": {"slab": "The slab was cut from the bulk crystal, with 4 corrugated layers, of which the lowest is held. Its back is bare and relaxed. The cell has r²SCAN+rVV10's own lattice constants. For this record DFT relaxed all but the 36 held atoms of the slab's 144 (Ti₄₈O₉₆), in a periodic cell of 11.33 by 10.25 Å at 90° (1.16 nm²) that is 30 Å high.", "dft": "Plane-wave PAW DFT in our DFT code, with a cutoff of 540 eV (around which the plane waves fade out), the Γ point alone, Gaussian smearing of 0.01 eV and a dipole correction. Each gas is one molecule in a box, at the same cutoff. Structures were converged on r²SCAN+rVV10's own forces, to 0.03 eV/Å unless a doubt says otherwise, by our optimiser, in which a learned potential only chooses the next point. Each energy is then a single point with a search for lower electronic states, magnetic ones included. The values in HSE06-D3(BJ), rev-vdW-DF2, RPBE and ωB97M-V are such single points on r²SCAN+rVV10's structures, and not those methods' own minima or saddles. RPBE has no dispersion term, so can put a state that dispersion binds, as it does a large adsorbed molecule, far too high.", "search": "Paths were searched with the potential PET-MAD (PET-MAD-S 1.6, learned from r²SCAN without spin), with D3(BJ) added. From 5 choices of reacting atoms it relaxed 211 poses with the bonds half made, tried to climb from 34 of them to saddles, and drove the bonds from 20 other starts, and found 33 paths, repeats included. The choices were of these sorts: with the molecule's Si brought to an O atom bonded to two Ti, and its N to a Ti atom bonded to five O, across the bond between those; with the molecule's Si brought to an O atom bonded to two Ti, and its N to a Ti atom bonded to five O; with the molecule's Si brought to an O atom bonded to three Ti, and its N to a Ti atom bonded to five O, across the bond between those; with the molecule's Si brought to an O atom bonded to three Ti, and its N to a Ti atom bonded to five O. A second learned potential made 144 further searches for saddles and relaxed 200 poses of the adsorbed gas. 4 of the lowest paths were then tried in DFT. The record gives one that runs downhill from the gas if there is one, and otherwise the lowest, preferring those without side reactions. Each saddle has a negative curvature in DFT, and was followed down on both sides. A lower path, or another reaction altogether, may exist. Any barrier between the gas and the path's start wasn't searched for in DFT.", "zero_point_terms": "They are harmonic, from the vibrations of 14 atoms at and around the reacting bonds, with all the others held. Each is for r²SCAN+rVV10's own states, and needn't suit a method whose value is between others. None is given for a value whose free molecule isn't wholly among those atoms.", "warnings": "The optimiser's points go through the program's interface for dynamics, which can warn of a trajectory's energy whenever the search jumps to an unrelated structure. A real change of electronic state at a given structure shows against its single point, and is then listed as a doubt."}, "known_errors": ["This sort of step missed our check against measurements. Against 2 measured activation energies of water's and methanol's sticking on Si(001), with zero-point terms added, r²SCAN+rVV10 was off by 0.45 eV on average (123% of their mean size), and too low in each. On the same structures the error was 0.27 eV (74%) in HSE06-D3(BJ), 0.33 eV (92%) in rev-vdW-DF2, 0.15 eV (40%) in RPBE. An apparent activation energy of sticking is only a rough measure of the saddle's energy from the gas. No precursor was checked.", "In 97 random steps of this kind, searched with one potential, a second search with twice the tries found a path more than 0.1 eV lower, or one with no barrier, in 16, where barriers averaged 0.9 eV. Three slower ones hadn't ended, and neither search can find a mechanism that wasn't among its routes.", "On our structures, mostly of non-metals, VASP's single points repeated 133 of r²SCAN+rVV10's barriers to 0.008 eV on average (1% of their mean size), and 159 reaction energies to 0.012 eV (1%). A finer k-mesh moved such values by under 0.01 eV on average (under 1%), and by 0.17 eV at most.", "Energies are electronic ones, extrapolated to no smearing, with no zero-point, thermal or entropy terms and no spin–orbit coupling. They hold for this slab and coverage, and the slab's size wasn't varied for this case."], "reacting_bonds": {"site_and_mechanism": "with the molecule's Si brought to an O atom bonded to two Ti, and its N to a Ti atom bonded to five O, across the bond between those", "bonds_to_form": ["Si145–O139", "N159–Ti133"], "bonds_to_break": ["Si145–N159"], "bonds_free_to_break_or_stay": ["O139–Ti133"]}, "outcome": "One saddle was found on the path.", "values": [{"quantity": "barrier", "definition": "The energy of the saddle less that of the adsorbed complex. The path itself starts 0.14 eV above the latter, and no barrier between those two was calculated.", "eV": {"r²SCAN+rVV10": 0.78, "HSE06-D3(BJ)": 0.75, "rev-vdW-DF2": 0.82, "RPBE": 1.1, "ωB97M-V": 0.84}, "agreement": "The slab's 4 methods with dispersion span 0.09 eV, or 12% of r²SCAN+rVV10's value.", "zero_point_term_to_add_eV": {"r²SCAN+rVV10": -0.03}}, {"quantity": "saddle's energy from the gas", "definition": "The energy of the saddle less that of the reactants apart. It's negative where the saddle lies below the gas's level.", "eV": {"r²SCAN+rVV10": -0.47, "HSE06-D3(BJ)": -0.63, "rev-vdW-DF2": -0.19, "RPBE": 1.57, "ωB97M-V": -0.48}, "agreement": "The slab's 4 methods with dispersion agree on the sign, and span 0.44 eV, or 94% of r²SCAN+rVV10's value. RPBE, without dispersion, has the opposite sign to r²SCAN+rVV10."}, {"quantity": "reverse barrier", "definition": "The energy of the saddle less that of the path's end.", "eV": {"r²SCAN+rVV10": 0.86, "HSE06-D3(BJ)": 0.82, "rev-vdW-DF2": 0.83, "RPBE": 0.87, "ωB97M-V": 0.87}, "agreement": "The slab's 4 methods with dispersion span 0.05 eV, or 6% of r²SCAN+rVV10's value.", "zero_point_term_to_add_eV": {"r²SCAN+rVV10": -0.03}}, {"quantity": "largest rise", "definition": "Each method's own largest rise from one state to a later one, between the reactants and the products, among the states that it calculated. In r²SCAN+rVV10 it's from the adsorbed complex to the saddle.", "eV": {"r²SCAN+rVV10": 0.78, "HSE06-D3(BJ)": 0.75, "rev-vdW-DF2": 0.82, "RPBE": 1.57, "ωB97M-V": 0.84}, "agreement": "The slab's 4 methods with dispersion span 0.09 eV, or 12% of r²SCAN+rVV10's value.", "zero_point_term_to_add_eV": {"r²SCAN+rVV10": -0.03}}, {"quantity": "adsorption energy", "definition": "The energy of the adsorbed complex less that of the reactants apart. It's negative where the gas binds, before it reacts. Only places near the reacting sites were searched.", "eV": {"r²SCAN+rVV10": -1.25, "HSE06-D3(BJ)": -1.38, "rev-vdW-DF2": -1.02, "RPBE": 0.48, "ωB97M-V": -1.32}, "agreement": "The slab's 4 methods with dispersion agree on the sign, and span 0.36 eV, or 29% of r²SCAN+rVV10's value. RPBE, without dispersion, has the opposite sign to r²SCAN+rVV10."}, {"quantity": "reaction energy", "definition": "The energy of the path's end less that of the reactants apart. It's negative where the step releases energy. The product is the minimum in which this path ends, and may not be the lowest.", "eV": {"r²SCAN+rVV10": -1.32, "HSE06-D3(BJ)": -1.44, "rev-vdW-DF2": -1.03, "RPBE": 0.71, "ωB97M-V": -1.36}, "agreement": "The slab's 4 methods with dispersion agree on the sign, and span 0.41 eV, or 31% of r²SCAN+rVV10's value. RPBE, without dispersion, has the opposite sign to r²SCAN+rVV10."}], "notes": ["A separate search over sites and conformers found no product of this equation alone that lies more than 0.05 eV below this path's.", "No rate is given, since the barrier or the vibrations that were calculated don't support one."], "states": {"about": "All of these are r²SCAN+rVV10's, unless a key names another method. An atom's number is its place in the cell, and a bonded neighbour is any atom within about 1.3 times the sum of the covalent radii, which at a saddle can be a mere contact. Energies count from the surface before the step, with any arriving gas far away. An imaginary wavenumber is from DFT's curvature along a direction that the optimiser's model gave, so its size is a lower limit. A slab's gap and edges are those of the whole thin slab at its k-points, surface states and underside included, so they aren't the material's own. Where a molecule has no bound empty level, its LUMO is a state of its box. The dipole is the whole cell's, and is positive where its positive end is on top.", "in_order": [{"state": "the surface before the step", "is": "a minimum", "lengths_Å": {"O139–Ti133": 1.82}, "bonded_neighbours_Å": {"Ti133": "O109 1.77, O139 1.82, O127 1.97, O128 1.97, O123 2.03", "O139": "Ti133 1.82, Ti115 1.83"}, "bader_charges_e": {"Ti133": 2.29, "O139": -1.04}, "gap_eV": {"r²SCAN+rVV10": 2.89, "HSE06-D3(BJ)": 4.03}, "band_edges_from_the_vacuum_eV": {"r²SCAN+rVV10": {"highest_filled": -7.85, "lowest_empty": -4.96}, "HSE06-D3(BJ)": {"highest_filled": -8.58, "lowest_empty": -4.55}}, "dipole_e_Å": 0.0}, {"state": "the arriving gas", "is": "a molecule of SiC₅H₁₅N", "lengths_Å": {"Si145–N159": 1.73}, "bonded_neighbours_Å": {"Si145": "N159 1.73, C150 1.87, C146 1.87, C154 1.88", "N159": "C160 1.45, C158 1.45, Si145 1.73"}, "bader_charges_e": {"Si145": 3.02, "N159": -1.51}, "homo_lumo_gap_eV": {"r²SCAN+rVV10": 4.76, "HSE06-D3(BJ)": 5.13}}, {"state": "the adsorbed complex", "is": "a minimum off the path, the lowest that was found with the gas whole, which may lie at another site", "energy_eV": -1.25, "lengths_Å": {"Si145–N159": 1.82, "N159–Ti133": 2.39, "H153–Ti136": 2.65}, "bonded_neighbours_Å": {"Ti133": "O139 1.83, O109 1.90, O127 1.96, O128 1.98, O123 2.07, N159 2.39", "Ti136": "O112 1.77, O142 1.83, O127 1.96, O130 1.96, O126 2.02", "Si145": "N159 1.82, C146 1.86, C154 1.88, C150 1.88", "H153": "C150 1.10", "N159": "C160 1.49, C158 1.49, Si145 1.82, Ti133 2.39"}, "bader_charges_e": {"Ti133": 2.33, "Ti136": 2.29, "Si145": 2.98, "H153": 0.0, "N159": -1.45, "sum over the atoms from the gas": 0.12}, "gap_eV": {"r²SCAN+rVV10": 2.45, "HSE06-D3(BJ)": 3.53}, "dipole_e_Å": 0.59}, {"state": "the path's start", "is": "a minimum", "energy_eV": -1.11, "lengths_Å": {"Si145–O139": 2.84, "N159–Ti133": 2.44, "Si145–N159": 1.82, "O139–Ti133": 1.83}}, {"state": "the saddle", "is": "a saddle", "energy_eV": -0.47, "lengths_Å": {"Si145–O139": 1.81, "N159–Ti133": 2.1, "Si145–N159": 2.18, "O139–Ti133": 2.01}, "angles_deg": {"N159–Si145–O139": 74, "Ti133–O139–Si145": 115, "Si145–N159–Ti133": 97, "O139–Ti133–N159": 72}, "imaginary_wavenumber_per_cm": 91, "bonded_neighbours_Å": {"Ti133": "O109 1.94, O127 1.96, O128 1.97, O123 1.97, O139 2.01, N159 2.10", "O139": "Si145 1.81, Ti115 1.90, Ti133 2.01", "Si145": "O139 1.81, C146 1.88, C154 1.90, C150 1.93, N159 2.18", "N159": "C158 1.47, C160 1.48, Ti133 2.10, Si145 2.18"}, "bader_charges_e": {"Ti133": 2.32, "O139": -1.35, "Si145": 2.98, "N159": -1.25, "sum over the atoms from the gas": 0.31}, "gap_eV": {"r²SCAN+rVV10": 1.21, "HSE06-D3(BJ)": 2.14}, "dipole_e_Å": 0.2}, {"state": "the path's end", "is": "a minimum", "energy_eV": -1.32, "lengths_Å": {"Si145–O139": 1.68, "N159–Ti133": 1.9, "Si145–N159": 3.48, "O139–Ti133": 2.06}, "bonded_neighbours_Å": {"Ti133": "N159 1.90, O127 1.94, O128 2.01, O123 2.01, O139 2.06, O109 2.16", "O139": "Si145 1.68, Ti115 2.03, Ti133 2.06", "Si145": "O139 1.68, C154 1.86, C146 1.87, C150 1.88", "N159": "C160 1.45, C158 1.45, Ti133 1.90"}, "bader_charges_e": {"Ti133": 2.28, "O139": -1.48, "Si145": 3.04, "N159": -1.14, "sum over the atoms from the gas": 0.54}, "gap_eV": {"r²SCAN+rVV10": 1.37, "HSE06-D3(BJ)": 2.32}, "dipole_e_Å": 0.55, "other_bonds_since_the_reactants": "O109–Ti133 lengthened by over a fifth"}]}, "structures": {"about": "Positions in Å of the reacting groups and the atoms that hold them, with the vacuum along +z. The slab is periodic in its plane, so two bonded atoms may be printed a cell apart. The minima and saddles are r²SCAN+rVV10's.", "the path's start": "O109 1.88 1.98 16.52; Ti115 1.87 3.80 17.38; O123 1.88 -0.90 17.44; O127 -0.02 0.53 18.22; O128 3.80 0.56 18.05; Ti133 1.90 1.04 18.16; O139 1.85 2.73 18.85; Si145 1.87 1.95 21.59; C146 3.24 3.22 21.43; H147 3.65 3.28 20.43; H148 2.83 4.21 21.68; H149 4.05 3.02 22.13; C150 0.16 2.59 21.24; H151 -0.51 2.40 22.09; H152 -0.29 2.15 20.35; H153 0.18 3.67 21.07; C154 1.88 1.35 23.37; H155 1.07 0.65 23.57; H156 1.71 2.23 24.00; H157 2.82 0.91 23.69; C158 3.66 0.13 20.83; N159 2.26 0.53 20.52; C160 1.40 -0.63 20.84; H161 4.34 0.94 20.58; H162 3.93 -0.77 20.27; H163 3.77 -0.10 21.89; H164 0.35 -0.37 20.70; H165 1.55 -0.96 21.88; H166 1.63 -1.47 20.18", "the saddle": "O109 1.91 2.05 16.56; Ti115 1.87 3.84 17.33; O123 1.88 -0.88 17.45; O127 -0.03 0.54 18.16; O128 3.81 0.56 18.03; Ti133 1.89 0.95 18.16; O139 1.71 2.81 18.91; Si145 1.54 2.88 20.71; C146 3.19 3.61 21.24; H147 3.91 3.65 20.42; H148 3.01 4.63 21.58; H149 3.66 3.08 22.06; C150 0.37 4.41 20.55; H151 0.10 4.79 21.54; H152 -0.55 4.16 20.03; H153 0.90 5.23 20.04; C154 0.66 2.20 22.25; H155 -0.33 1.79 22.03; H156 0.52 3.04 22.93; H157 1.23 1.43 22.78; C158 3.45 0.60 20.79; N159 2.10 0.83 20.25; C160 1.27 -0.28 20.74; H161 4.15 1.35 20.43; H162 3.82 -0.40 20.52; H163 3.42 0.66 21.88; H164 0.21 -0.10 20.54; H165 1.40 -0.41 21.82; H166 1.55 -1.23 20.26", "the path's end": "O109 1.88 2.07 16.59; Ti115 1.88 3.82 17.27; O123 1.86 -0.86 17.39; O127 -0.04 0.52 18.26; O128 3.81 0.59 18.01; Ti133 1.86 0.88 18.39; O139 1.78 2.83 19.04; Si145 1.66 3.59 20.54; C146 3.31 4.41 20.89; H147 4.14 3.85 20.46; H148 3.34 5.43 20.51; H149 3.48 4.48 21.97; C150 0.29 4.87 20.57; H151 -0.03 5.01 21.60; H152 -0.60 4.53 20.03; H153 0.61 5.86 20.23; C154 1.18 2.42 21.90; H155 0.30 1.83 21.62; H156 0.91 3.02 22.77; H157 1.96 1.73 22.20; C158 3.52 0.32 20.76; N159 2.22 0.18 20.12; C160 1.38 -0.77 20.83; H161 4.00 1.25 20.48; H162 4.17 -0.52 20.48; H163 3.41 0.30 21.85; H164 0.38 -0.79 20.42; H165 1.33 -0.50 21.89; H166 1.80 -1.78 20.75"}, "run_times": ["search for the step's paths with the learned potential PET-MAD and D3(BJ) (166 atoms): 6,590 s on 16 vCPUs (AMD EPYC).", "first guesses at the step's saddles with the learned potential PET-MAD and D3(BJ) (166 atoms): 987 s on 16 vCPUs (AMD EPYC).", "searches for saddles and their ends with a learned potential, and not DFT, 3 runs (166 atoms): 17 to 216 s each on one shared H100.", "turning groups about their bonds, with no energies: 3 s on 4 vCPUs (AMD EPYC).", "relaxations with a learned potential, and not DFT, 2 runs (166 atoms): 31 to 56 s each on one shared H100.", "checks of the proposed structures with the learned potential PET-MAD and D3(BJ), 2 runs (166 atoms): 43 to 253 s each on 8 vCPUs (AMD EPYC, Intel Xeon).", "r²SCAN+rVV10 relaxation in our DFT code, with the learned potential PET-MAD choosing the steps, 9 runs (144 to 166 atoms): 38 to 156 s each on 16 vCPUs (AMD EPYC, Intel Xeon).", "r²SCAN+rVV10 single point in our DFT code, with a search for lower electronic states, 12 runs (144 to 166 atoms): 80 to 398 s each on 16 vCPUs (AMD EPYC, Intel Xeon).", "r²SCAN+rVV10 relaxation of a molecule in our DFT code, with the learned potential PET-MAD choosing the steps (22 atoms): 37 s on 8 vCPUs (AMD EPYC).", "r²SCAN+rVV10 single point of a molecule in our DFT code, with a search for lower electronic states (22 atoms): 52 s on 8 vCPUs (AMD EPYC).", "r²SCAN+rVV10 search for saddles and their ends in our DFT code, with the learned potential PET-MAD choosing the steps (166 atoms): 1,579 s on 16 vCPUs (Intel Xeon).", "search for the lowest product with the learned potential PET-MAD and D3(BJ) (166 atoms): 808 s on 16 vCPUs (Intel Xeon).", "rev-vdW-DF2 single point of a molecule in our DFT code, with a search for lower electronic states (22 atoms): 30 s on 8 vCPUs (AMD EPYC).", "RPBE single point of a molecule in our DFT code, with a search for lower electronic states (22 atoms): 18 s on 8 vCPUs (AMD EPYC).", "HSE06-D3(BJ) single point of a molecule in our DFT code, with a search for lower electronic states (22 atoms): 15 s on one H200.", "ωB97M-V single point of a molecule in our DFT code, with a search for lower electronic states (22 atoms): 19 s on one H200.", "rev-vdW-DF2 single point in our DFT code, with a search for lower electronic states (144 atoms): 51 s on 16 vCPUs (AMD EPYC).", "RPBE single point in our DFT code, with a search for lower electronic states (144 atoms): 31 s on 16 vCPUs (AMD EPYC).", "HSE06-D3(BJ) single point in our DFT code, with a search for lower electronic states (144 atoms): 22 s on one H200.", "ωB97M-V single point in our DFT code, with a search for lower electronic states (144 atoms): 31 s on one H200.", "rev-vdW-DF2 single points on 3 structures in our DFT code, with a search for lower electronic states (166 atoms): 244 s on 16 vCPUs (AMD EPYC).", "RPBE single points on 3 structures in our DFT code, with a search for lower electronic states (166 atoms): 189 s on 16 vCPUs (AMD EPYC).", "HSE06-D3(BJ) single points on 3 structures in our DFT code, with a search for lower electronic states (166 atoms): 78 s on one H200.", "ωB97M-V single points on 3 structures in our DFT code, with a search for lower electronic states (166 atoms): 149 s on one H200.", "r²SCAN+rVV10 force constants by finite differences in our DFT code, 4 runs (144 to 166 atoms): 288 to 1,362 s each on 16 vCPUs (AMD EPYC, Intel Xeon).", "r²SCAN+rVV10 force constants by finite differences in our DFT code (22 atoms): 278 s on 8 vCPUs (AMD EPYC)."]}